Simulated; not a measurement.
{"material": "amorphous Sb₁₉Te₄₇S₃₄", "nominal_atomic_percent": {"S": 34.0, "Sb": 19.0, "Te": 47.0}, "how_its_cells_were_made": "A learned potential (a NEP) cooled 6 melts of about 100 atoms (starting temperature 1200 K) at 0.7 K/ps, under 0.3 GPa, and another, PET-MAD, annealed them. VASP, in r²SCAN+rVV10 without spin, then relaxed each glass's atoms and volume at 0 K. The melts were cooled under a load, which was chosen to bring six trial glasses near their measured densities. So fast a quench leaves more disorder than a real glass has, and the composition may really crystallise or unmix.", "cell": "Number 5 of 5. One cell's values scatter about the glass's.", "atoms_in_the_cell": {"S": 35, "Sb": 20, "Te": 48}, "structure": {"method": "A learned potential's quench, last relaxed in r²SCAN+rVV10 by our DFT code.", "cubic_cell_side_angstrom": 14.917, "positions_angstrom": {"S": [[10.38, 10.44, 3.36], [3.58, 7.88, 5.24], [12.29, 13.42, 3.63], [4.65, 5.77, 14.73], [7.52, 12.8, 13.34], [7.23, 9.27, 5.21], [8.88, 10.63, 10.85], [13.06, 5.15, 8.33], [6.09, 7.76, 2.45], [10.82, 12.24, 0.35], [4.31, 13.57, 9.25], [2.24, 5.52, 7.96], [5.48, 5.23, 5.04], [7.46, 4.44, 12.91], [12.18, 11.34, 10.86], [8.26, 2.91, 9.04], [5.95, 2.33, 0.24], [2.57, 2.61, 1.31], [5.19, 1.79, 10.67], [5.14, 2.62, 7.27], [7.7, 6.72, 7.85], [13.56, 5.61, 14.89], [12.59, 14.72, 10.63], [0.74, 11.66, 3.67], [4.15, 10.31, 13.93], [9.42, 13.65, 9.25], [0.29, 6.86, 5.58], [5.47, 1.8, 3.62], [5.38, 9.61, 8.13], [0.46, 14.75, 2.09], [12.55, 13.49, 7.3], [1.26, 8.12, 14.91], [7.62, 4.68, 2.15], [13.62, 8.18, 2.63], [0.59, 14.83, 8.17]], "Sb": [[4.78, 9.97, 5.74], [10.96, 9.56, 9.68], [14.08, 13.14, 9.36], [14.63, 13.83, 4.25], [5.14, 3.75, 13.34], [12.3, 11.47, 2.18], [10.14, 12.64, 11.49], [11.09, 0.49, 8.8], [2.63, 0.79, 2.9], [6.48, 1.13, 8.69], [13.07, 7.06, 6.77], [1.09, 5.65, 14.6], [1.99, 7.81, 7.11], [4.92, 3.67, 2.08], [6.94, 6.56, 0.45], [1.2, 8.25, 2.49], [7.42, 6.36, 4.01], [6.64, 3.09, 5.36], [13.14, 8.02, 0.21], [7.74, 9.17, 7.58]], "Te": [[3.43, 11.54, 0.89], [13.95, 9.14, 8.76], [1.2, 13.39, 12.19], [2.02, 0.58, 13.81], [10.09, 6.05, 8.18], [9.97, 0.88, 14.35], [11.55, 7.58, 11.78], [8.79, 0.31, 5.6], [14.47, 2.31, 11.19], [2.42, 11.53, 7.33], [2.83, 9.76, 10.58], [9.5, 1.93, 10.9], [5.08, 12.82, 11.4], [14.73, 11.9, 14.1], [7.31, 5.7, 10.83], [10.16, 4.39, 5.9], [4.3, 14.08, 0.25], [13.15, 2.01, 2.87], [14.19, 1.92, 13.91], [14.05, 3.16, 7.31], [11.8, 5.96, 4.28], [9.25, 0.71, 2.78], [5.19, 13.11, 4.17], [7.06, 10.75, 1.79], [1.78, 3.84, 11.15], [0.22, 9.92, 11.3], [0.64, 6.37, 11.42], [3.52, 7.18, 11.5], [9.78, 8.97, 13.46], [11.34, 3.23, 14.18], [10.56, 3.11, 2.96], [3.24, 13.84, 5.97], [1.75, 5.5, 2.56], [0.13, 10.77, 5.85], [10.41, 7.45, 0.78], [1.76, 2.26, 5.27], [10.83, 4.38, 11.62], [6.32, 8.24, 11.37], [4.29, 5.63, 9.18], [12.43, 13.79, 14.28], [7.32, 13.36, 0.72], [6.62, 9.57, 14.24], [14.53, 3.9, 4.48], [10.78, 11.79, 7.18], [7.72, 12.73, 5.29], [2.5, 0.38, 9.62], [6.55, 0.18, 12.09], [11.51, 9.8, 5.37]]}}, "density": {"method": "The volume that VASP's r²SCAN+rVV10 gave after the learned potential's quench.", "known_error": "It was about 4% under the measured density in 32 chalcogenide glasses and films.", "g_per_cm3": 4.84}, "thermal_conductivity": {"method": "Calculated by the harmonic theory of Allen and Feldman, in r²SCAN+rVV10 without spin, by our plane-wave PAW DFT code. That relaxed the cell's atoms again at its volume, to 0.003 eV/Å, and found its force constants by perturbation theory, at 300 eV and Γ. They were interpolated to 4×4×4 wavevectors, with the long-ranged forces of the Born charges. A mode's diffusivity sums its couplings to the others by the heat flux, and we gave that sum's delta function a Gaussian's standard deviation of 0.33 meV, which is four spacings of the lower half of the modes. The modes have Bose–Einstein statistics, and the structure is frozen at every temperature. Anharmonicity, the long free paths of sound waves, any electrons' heat and a film's interfaces are left out.", "known_error": "It usually reads low, and it failed its check on changes. For about 35 chalcogenide glasses and films at room temperature, it gave a median of about 0.75 of the measured value, and 0.6 to 1.15 for eight in ten. Most bulk selenides read about 0.7, as did Ge₂Sb₂Te₅, the best-measured film, while one laboratory's films and two Te-rich glasses mostly read high. It followed the changes among bulk Ge–Ga–Se glasses, but among like tellurides it did worse than assuming none. Other temperatures are unchecked, and many such glasses soften or crystallise below 600 K.", "at_300_k_w_per_m_k": 0.148, "along_x_y_and_z_at_300_k_w_per_m_k": [0.145, 0.151, 0.148], "by_temperature_w_per_m_k": {"100 K": 0.133, "150 K": 0.141, "200 K": 0.145, "250 K": 0.147, "300 K": 0.148, "400 K": 0.149, "500 K": 0.15, "600 K": 0.15}}, "dielectric_response": {"method": "Perturbation theory in r²SCAN+rVV10 by our DFT code, on one shifted k-point, with the ions' part from the harmonic modes at Γ. One soft mode can dominate that part in a cell.", "known_error": "These weren't checked against measurements, and defect levels in a quenched cell's gap can inflate them. In 99 chalcogenide cells the electronic constant was a median 6% above that of a method in VASP, and the static one 9%. In this cell, the program warned that the k-points may be too few for this response.", "electronic_dielectric_constant": 13.5, "static_dielectric_constant": 35.3, "mean_born_charges_e": {"S": -2.05, "Sb": 3.26, "Te": 0.14}}, "notes_on_the_results": {"remarks": ["One melt gave no relaxation. The relaxation stalled."]}, "run_times": ["r²SCAN+rVV10 relaxation, perturbation theory with a field and Allen–Feldman sums in our DFT code (103 atoms): 954 s on 16 vCPUs (AMD EPYC)."]}